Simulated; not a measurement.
{"formula": "CePt2Sn", "space_group": "P6_3/mmc", "property": "Bader charges", "method": {"name": "r²SCAN, with Bader's analysis of the density", "program": "our DFT code", "known_error": "In our tests on over 100 crystals, our DFT code's and VASP's mean charges of an element differed by 0.01 e in the median, and by about 0.3 e at most, in perchlorates, where our DFT code's match a calculation with all the electrons."}, "notes": ["A Bader charge is not an oxidation state: in a salt it's usually smaller, and in an alloy it also counts how the atoms share the space.", "Our own script averages the atoms' charges, and gives any maximum of the density on a bond between two like atoms of a non-metal or metalloid to those atoms.", "Electrons between the atoms, as in an electride, count as an atom's unless the density has a maximum there.", "The values leave out spin–orbit coupling.", "The remaining notes are on the crystal's structure and ground state.", "r²SCAN leaves the 4f electron of trivalent Ce at the Fermi level, which can make an insulator a metal. A partly filled 4f shell has several states in r²SCAN, and a calculation can end in one that is up to 0.1 eV per atom above the lowest.", "r²SCAN can give a metal moments that are too large, or that the real one lacks, and can choose the wrong order."], "caution": "The crystal's structure or ground state is in some doubt; see the notes after the results.", "structure": {"cell": {"a": 4.588, "c": 9.316}, "sites": [["Ce", "2c", "1/3", "2/3", 0.25], ["Pt", "4f", "1/3", "2/3", 0.5863], ["Sn", "2a", 0, 0, 0]], "relaxed_in": "r²SCAN", "starting_structure": "a calculated one from the Alexandria database"}, "values": {"mean_charges_e": {"Ce": 1.66, "Pt": -1.11, "Sn": 0.56}, "mean_basin_volumes_Å3": {"Ce": 19.1, "Pt": 23.0, "Sn": 19.8}}, "ground_state": {"method": "r²SCAN", "program": "our DFT code", "energy_above_hull_meV_per_atom": 11, "magnetic_order": "antiferromagnetic", "kind_of_order_is_decided_in_this_method": false}, "notes_on_the_results": {"notes": ["The remaining notes are on the crystal's structure and ground state.", "The magnetic order is undecided, since the lowest states are too close to rank with confidence."]}, "run_times": {"this_property": ["Our DFT code, r²SCAN single point with Bader charges (16 atoms, 288 k-points, spin-polarised): 1.7 min on 16 vCPUs (Intel Xeon)."]}}